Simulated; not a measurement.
{"formula": "CsHgPdF5", "space_group": "Imma", "property": "relaxed structure and formation energy", "method": {"name": "r²SCAN", "program": "dft", "known_error": "On oxides and halides in our tests, it missed measured formation enthalpies by 0.07 eV per atom and volumes by 1% on average. Its competing phases and elements may have used any of our builds. Put on one zero, their energies agreed within 0.13 meV per atom in nine of ten, but about one magnetic run in fifty ended in another state."}, "notes": ["The values with spin–orbit coupling rest on a further run, with no atom moved. All the others leave it out.", "The hull is built from a list of measured and predicted phases of these elements, in the same method. Most of those were relaxed by a learned potential and then loosely by DFT, which in a few left the potential's cell as it was.", "In our tests the cohesive energies of 22 transition metals missed by 0.4 eV per atom on average, and a compound carries its elements' errors in proportion.", "A label such as F1 counts that element's sites, in the structure's order.", "The formation energy is relative to bcc Cs, solid Hg, fcc Pd (ferromagnetic in r²SCAN, unlike the real metal; the moments lower that metal by about 10 meV per Pd atom) and F₂ molecules.", "Our list of phases has no other structure of this formula, so none was compared.", "In our tests on compounds of Rh, Ir, Pd, Pt or Au with oxygen or a halogen, the gap in r²SCAN was typically 30 to 50% narrower than HSE06's, which may itself be too wide."], "values": {"formation_energy_eV_per_atom": -1.924, "energy_above_hull_meV_per_atom": 19, "cohesive_energy_eV_per_atom": 3.13, "band_gap_eV": 1.24, "gap_is_direct": true, "least_direct_gap_eV": 1.24, "density_g_per_cm3": 6.02, "volume_Å3_per_atom": 18.44, "magnetic_order": "none", "formation_energy_with_spin_orbit_eV_per_atom": -1.918, "band_gap_with_spin_orbit_eV": 1.22, "least_direct_gap_with_spin_orbit_eV": 1.22, "dimensions_of_bonding": 3, "is_polar": false, "nearest_neighbours_Å": {"Pd–F": 1.97, "Hg–F": 2.25, "Cs–F": 3.07}, "neighbours": {"Cs": "11 F at 3.07 to 3.41 Å", "Hg": "6 F (2 at 2.25 and 4 at 2.33 Å) [HgF₆ octahedron, angles 76 to 104°]", "Pd": "4 F at 1.97 Å [PdF₄ square]", "F1": "2 Hg at 2.25 Å (126° apart) and 3 Cs (1 at 3.24 and 2 at 3.41 Å)", "F2": "1 Pd at 1.97 Å, 1 Hg at 2.33 Å (Pd–F–Hg 122°) and 2 Cs at 3.07 and 3.21 Å"}, "shortest_distances_of_other_pairs_Å": {"Pd–Pd": 3.41, "Hg–Pd": 3.77}, "lowest_mixture_of_other_formulas": [{"formula": "CsPdF3", "space_group": "Pm-3m", "share_of_atoms": 0.625, "formation_energy_eV_per_atom": -2.141, "structure_is_from": "the Materials Project"}, {"formula": "HgF2", "space_group": "Fm-3m", "share_of_atoms": 0.375, "formation_energy_eV_per_atom": -1.614, "structure_is_from": "the Materials Project"}], "energy_above_that_mixture_meV_per_atom": 19}, "structure": {"cell": {"a": 6.825, "b": 8.027, "c": 10.769}, "sites": [["Cs", "4e", 0, 0.25, 0.6047], ["Hg", "4a", 0, 0, 0], ["Pd", "4c", 0.25, 0.25, 0.25], ["F", "4e", 0, 0.25, 0.9053], ["F", "16j", 0.2312, 0.0767, 0.3791]], "relaxed_in": "r²SCAN", "before_relaxation": {"source": "a calculated one from the Open Quantum Materials Database", "space_group": "Imma", "cell": {"a": 6.33, "b": 7.866, "c": 10.527}, "sites": [["Cs", "4e", 0, 0.25, 0.6133], ["Hg", "4a", 0, 0, 0], ["Pd", "4c", 0.25, 0.25, 0.25], ["F", "4e", 0, 0.25, 0.8901], ["F", "16j", 0.2124, 0.0724, 0.38]]}}, "notes_on_the_results": {"notes": ["DFT reaches this structure both by itself and after a learned potential has taken the relaxation's first steps. No distortion of lower symmetry was looked for, except any that an order of spins or orbitals brings, so the crystal may be unstable against one.", "Through its 6 F, Hg shares corners with 2 Hg (Hg–F–Hg 126°) and 4 Pd. Through its 4 F, Pd shares corners with 4 Hg. That count leaves out Cs.", "No moments survive from a start with parallel spins.", "The band gap is direct, at Γ."]}, "run_times": {"relaxation_and_ground_state": ["The learned potential PET-MAD, first guess at the structure, which DFT may not use (16 atoms): 19 s on 4 vCPUs (AMD EPYC).", "r²SCAN single point, 4 runs (16 atoms): from 9 s (3×3×3 k-mesh) to 26 s (45 k-points, spin-polarised) on 4 vCPUs (Intel Xeon), summing to 75 s.", "r²SCAN relaxation (16 atoms, 45 k-points, 5 steps): 14 s on 16 vCPUs (Intel Xeon).", "r²SCAN relaxation, 2 runs (16 atoms): 10 s (3×3×3 k-mesh, 2 steps) and 16 s (32 k-points, 5 steps) on 4 vCPUs (Intel Xeon).", "r²SCAN single point with band energies (16 atoms, 45 k-points, bands at 54 k-points): 11 s on 16 vCPUs (Intel Xeon).", "r²SCAN single point with band energies (16 atoms, 45 k-points, bands at 4 k-points): 15 s on 4 vCPUs (Intel Xeon).", "r²SCAN+SOC single point with band energies (16 atoms, 3×3×3 k-mesh, bands at 7 k-points): 12 s on 16 vCPUs (Intel Xeon).", "Together these used 19 vCPU-minutes."]}}